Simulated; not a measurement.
{"formula": "Zr3O", "space_group": "R-3c", "property": "electric field gradients and quadrupole couplings", "method": {"name": "r²SCAN", "program": "dft", "known_error": "In our tests on 74 crystals, 83 quadrupole couplings of various elements lay typically 10% from the measured ones, and within 25% four times in five, though small ones can be far off."}, "notes": ["The gradients are for atoms at rest. Vzz is the tensor's principal value of largest size. A coupling is the size of eQVzz/h, for the isotope's tabulated quadrupole moment Q (Stone, IAEA, INDC(NDS)-0833, 2021)."], "caution": "Some of these results are doubtful; see the notes after them.", "structure": {"cell": {"a": 5.656, "c": 15.581}, "sites": [["Zr", "18e", 0.3419, 0, 0.25], ["O", "6b", 0, 0, 0]], "relaxed_in": "r²SCAN", "starting_structure": "a measured one from the Crystallography Open Database"}, "values": {"sites": {"Zr": {"Vzz_1e21_V_per_m2": -3.71, "asymmetry": 0.63, "isotope": "91Zr", "quadrupole_coupling_size_MHz": 15.8, "highest_NQR_line_MHz": 4.44}, "O": {"Vzz_1e21_V_per_m2": -0.24, "asymmetry": 0.0, "Vzz_axis": "along c", "isotope": "17O", "quadrupole_coupling_size_MHz": 0.147, "highest_NQR_line_MHz": 0.044}}}, "ground_state": {"method": "r²SCAN", "program": "dft", "energy_above_hull_meV_per_atom": 0, "magnetic_order": "none"}, "notes_on_the_results": {"notes": ["By Löwdin's projections, O's p orbital along the axis of Vzz holds 1.65 electrons, and the two across it 1.64 each on average. These counts move charge from anions to cations, so they compare only between sites with like neighbours, and to about 0.03 electron. So small an imbalance says little about the gradient.", "At Zr, a coarser mesh of k-points may change the gradient by up to a quarter, or by 0.04 × 10²¹ V/m² where it is small."]}, "run_times": {"this_property": ["r²SCAN single point with electric field gradients (8 atoms, 15×15×15 k-mesh): 7 s on 16 vCPUs (AMD EPYC).", "r²SCAN single point with electric field gradients (8 atoms, 11×11×11 k-mesh): 11 s on 4 vCPUs (AMD EPYC).", "r²SCAN single point (8 atoms, 9×9×9 k-mesh): 10 s on 4 vCPUs (AMD EPYC).", "Together these used 3.3 vCPU-minutes."]}}